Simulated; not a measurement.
{"formula": "Pt3InO6", "space_group": "Cmmm", "property": "optical response and colour of a metal", "method": {"name": "r²SCAN", "program": "dft", "known_error": "In our tests on 21 metals, its reflectance near 633 nm missed the measured one by 4 percentage points in the median, but by 19 to 28 in copper, TiN and AuAl₂, and in an earlier test by 38 in VN."}, "notes": ["The spectrum is that of independent particles, without local fields or spin–orbit coupling. The free electrons' damping isn't calculated, but taken as 0.1 eV. The transitions between bands are smeared by 0.1 eV, and their lifetimes, which would smooth peaks and dips, are left out.", "A reflectance is a flat surface's at normal incidence, and the colour is that of its mirror reflection in daylight. They and ε are means over polarisations. The film is free-standing and has that mean ε, and the sunlight is AM1.5G. The sphere is far smaller than the wavelength, and a value for a range is a mean over photon energy.", "The lowest plasmon is taken as the first energy at which ε₁ rises through zero with an ε₂ under 2, or under 5 if that zero is sharp."], "values": {"unscreened_plasma_energy_of_free_electrons_eV": 2.17, "least_unscreened_plasma_energy_over_polarisations_eV": 1.08, "polarisation_of_plasmon_and_onset": "along c", "lowest_plasmon_eV": null, "interband_onset_eV": null, "reflectance_percent": {"450 nm": 32, "550 nm": 33, "633 nm": 32, "650 nm": 31}, "permittivity_at_633_nm": {"ε1": 10, "ε2": 4.8}, "interband_ε2": {"0.5 eV": 1.6, "0.75 eV": 0.45, "1 eV": 0.88, "1.25 eV": 1.0, "1.5 eV": 1.9, "2 eV": 5.2, "3 eV": 7.3, "5 eV": 7.6}, "colour_CIELAB": {"L*": 64, "a*": 1, "b*": 2, "C*": 3}, "sunlight_absorbed_by_an_opaque_piece_percent": 69, "daylight_through_a_10_nm_film_percent": 48, "width_of_hyperbolic_range_eV": 0.42, "absorption_of_a_small_sphere_in_water_um2_per_um3": {"400 to 700 nm": 10, "700 to 1350 nm": 3.2}, "mean_interband_ε2_from_800_to_2500_nm": 0.93}, "structure": {"cell": {"a": 6.993, "b": 9.954, "c": 3.416}, "sites": [["Pt", "2a", 0, 0, 0], ["Pt", "4f", 0.25, 0.25, 0.5], ["In", "2b", 0.5, 0, 0], ["O", "4j", 0, 0.3514, 0.5], ["O", "8p", 0.213, 0.1302, 0]], "relaxed_in": "r²SCAN", "starting_structure": "a calculated one from the Alexandria database"}, "ground_state": {"method": "r²SCAN", "program": "dft", "energy_above_hull_meV_per_atom": 81, "magnetic_order": "none"}, "notes_on_the_results": {"notes": ["The free electrons' plasma energy is 2.17 eV (1.1 along a, 1.2 along b and 3.4 along c). The plasmon is given for light polarised along c, where the crystal conducts best. That polarisation's ε₁ first rises through zero at 1.02 eV, but with an ε₂ of 2.8 that is too damped to count as a plasmon. With such a loss a zero counts only if its width is under a fifth of its energy, and this one's width is 0.25 eV, which depends on the assumed damping. That polarisation has no plasmon up to 24 eV. By axis, the lowest plasmons are: none under 8 eV (a zero at 0.42 eV is too damped) along a, 0.57 eV (a zero at 0.20 eV is too damped) along b and none under 8 eV (a zero at 1.02 eV is too damped) along c.", "Up to 8 eV, the mean ε₂ of the transitions between bands has local peaks of 7.4 at 2.8 eV, 8.3 at 3.9 eV and 8.1 at 5.4 eV. For light polarised along c, the ε₂ of the transitions between bands is already over 1 at 0.3 eV, the lowest energy that is looked at, so no onset is given. But it falls under 1 higher up. Counting only energies below 5 eV, it stays there longest from 0.49 eV, and that stretch ends at 0.79 eV.", "At 633 nm, depending on the polarisation, it reflects 32% along a, 30% along b and 34% along c, a contrast of 3 points by the unrounded values.", "Between 0.5 and 5 eV, a small sphere of it in water absorbs with its most prominent peak at 0.90 eV, where its cross-section for each volume is 11 μm² per μm³ and ε is −3.2 + 3.0i for the polarisation that absorbs most. By 5 eV that cross-section has risen further, to 33. The sphere's plasmon needs ε₁ near −3.5 and a small ε₂.", "From 0.48 eV to 0.90 eV the crystal is hyperbolic: ε₁ is negative for one polarisation and positive for another, and in both larger in size than ε₂. The loss matters least at 0.56 eV, where ε is 4.3 + 1.0i along a, −0.35 + 1.9i along b and −27 + 6.8i along c. Its lower end is set by the positive ε₁, and just beyond it ε is 1.7 + 2.3i along a. Its upper end is set by the negative ε₁, and just beyond it ε is −2.8 + 3.0i along c."]}, "run_times": {"this_property": ["r²SCAN single point with independent-particle optics (10 atoms, 540 k-points, 107 bands, k·p interpolation between the k-points): 59 s on 4 vCPUs (AMD EPYC)."]}}